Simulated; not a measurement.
{"formula": "Sr2CaRh4Sn3", "space_group": "P-4m2", "property": "electric field gradients and quadrupole couplings", "method": {"name": "r²SCAN", "program": "dft", "known_error": "In our tests on 74 crystals, 83 quadrupole couplings of various elements lay typically 10% from the measured ones, and within 25% four times in five, though small ones can be far off."}, "notes": ["The gradients are for atoms at rest. Vzz is the tensor's principal value of largest size. A coupling is the size of eQVzz/h, for the isotope's tabulated quadrupole moment Q (Stone, IAEA, INDC(NDS)-0833, 2021). A site's number counts its element's sites in the structure's order.", "Spin–orbit coupling is left out, which can move the gradients at and beside Sn. In our tests it moved some heavy elements' by next to nothing, and Bi's in Bi₂Se₃ by over half."], "caution": "Some of these results are doubtful; see the notes after them.", "structure": {"cell": {"a": 4.49, "c": 11.271}, "sites": [["Sr", "2g", 0, 0.5, 0.2622], ["Ca", "1a", 0, 0, 0], ["Rh", "1c", 0.5, 0.5, 0.5], ["Rh", "1d", 0, 0, 0.5], ["Rh", "2g", 0, 0.5, 0.8563], ["Sn", "1b", 0.5, 0.5, 0], ["Sn", "2g", 0, 0.5, 0.6213]], "relaxed_in": "r²SCAN", "starting_structure": "a calculated one from the Alexandria database"}, "values": {"sites": {"Sr": {"Vzz_1e21_V_per_m2": -2.13, "asymmetry": 0.66, "isotope": "87Sr", "quadrupole_coupling_size_MHz": 15.7, "highest_NQR_line_MHz": 2.52}, "Ca": {"Vzz_1e21_V_per_m2": 3.36, "asymmetry": 0.0, "Vzz_axis": "along c", "isotope": "43Ca", "quadrupole_coupling_size_MHz": 3.31, "highest_NQR_line_MHz": 0.71}, "Rh1": {"Vzz_1e21_V_per_m2": 0.9, "asymmetry": 0.0}, "Rh2": {"Vzz_1e21_V_per_m2": 0.72, "asymmetry": 0.0}, "Rh3": {"Vzz_1e21_V_per_m2": 8.85, "asymmetry": 0.38}, "Sn1": {"Vzz_1e21_V_per_m2": 1.2, "asymmetry": 0.0}, "Sn2": {"Vzz_1e21_V_per_m2": -6.97, "asymmetry": 0.01}}}, "ground_state": {"method": "r²SCAN", "program": "dft", "energy_above_hull_meV_per_atom": 22, "magnetic_order": "none"}, "notes_on_the_results": {"notes": ["At Sr, Rh1, Rh2, Rh3, Sn1 and Sn2, a coarser mesh of k-points may change the gradient by up to a quarter, or by 0.04 × 10²¹ V/m² where it is small."]}, "run_times": {"this_property": ["r²SCAN single point with electric field gradients (10 atoms, 1,620 k-points): 34 s on 16 vCPUs (AMD EPYC).", "r²SCAN single point with electric field gradients (10 atoms, 784 k-points): 62 s on 4 vCPUs (AMD EPYC).", "Together these used 13 vCPU-minutes."]}}